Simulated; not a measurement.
{"material": "amorphous Ge₄₁Sb₂₇S₂₅Te₇", "family": "selector and phase-change alloys", "design": {"base": "Ge", "second": "Te", "second_percent": 7, "third": "S", "third_percent": 25, "fourth": "Sb", "fourth_percent": 27}, "nominal_atomic_percent": {"Ge": 41.0, "S": 25.0, "Sb": 27.0, "Te": 7.0}, "method": "One cell of this glass, which learned potentials quenched from the melt and DFT then relaxed. One cell's values scatter about the glass's. The melts were cooled under a load, which was chosen to bring six trial glasses near their measured densities. So fast a quench leaves more disorder than a real glass has, and the composition may really crystallise or unmix. VASP then calculated the cells in r²SCAN+rVV10 at one k-point, without spin. A cell counts as relaxed if no force is over 0.15 eV/Å. A learned potential proposes how the ions follow a strain or a field, and directions in which it slides are pinned. That can leave one cell's modulus a fifth too high. The moduli are Voigt's averages, an upper bound. Neighbours are counted within 0.4 Å of the sum of their covalent radii but not across four-membered rings, and their means are over the atoms. The mean bond length averages each kind of bond's median. The formation energy is from the elements' crystals and molecules, whose runs had their own cutoff and k-meshes, with no correction. The electrons' responses are plain r²SCAN's. The spectrum is of independent electrons on a finer mesh, with the empty bands raised by HSE06's shift. Tauc's line is fitted where α is 100,000 to 400,000 per cm. The index is at 1550 nm, from that spectrum alone. The index leaves out the defects' absorption, below the Tauc gap or under 0.25 eV in r²SCAN. A nearly gapless cell's index can be a fifth from the others'.", "check_against_measurements": {"summary": "Against measurements on chalcogenide films and glasses, this method's mean error, and its root-mean-square error in a change, were: density 3% low and 4% (32 cases, and 1 with no value); Young's modulus 14% low and 20% (32 cases); index 7% high and 11% (18 cases); dielectric constant κ 4% high and 24% (8 cases, and 2 with no value); Tauc gap 22% low and 29% (27 cases). Over amorphous materials of all sorts, they were 1% high and 2% for 50 bond lengths, and 1% high and 13% for 53 coordination numbers. Between like materials the Tauc gap did no better than predicting no change. There were too few cases to judge dielectric constant κ. No formation energy or thermal conductivity was compared.", "properties": {"density": {"bar": "met", "least_change_taken_as_resolved": "10%"}, "Young's modulus": {"bar": "missed, with an error in a change of 20%, against a bar of 13% and 44% for predicting no change", "least_change_taken_as_resolved": "22%"}, "refractive index": {"bar": "missed, with an error in a change of 11%, against a bar of 3.5% and 22% for predicting no change", "least_change_taken_as_resolved": "13%"}, "mean bond length": {"bar": "missed, with an error in a change of 2.7% among films, against a bar of 2% and 22% for predicting no change", "least_change_taken_as_resolved": "4%"}, "mean coordination number": {"bar": "missed, with an error in a change of 13% (15% among films), against a bar of 10% and 69% for predicting no change", "least_change_taken_as_resolved": "17%"}}, "failed": {"Tauc gap, between like materials": "an error in a change of 29%, against a bar of 9% and 24% for predicting no change"}}, "atoms_in_the_cell": {"Ge": 42, "S": 26, "Sb": 28, "Te": 7}, "density_g_per_cm3": 4.819, "youngs_modulus_gpa": 33.936, "mean_coordination": 3.165, "mean_bond_length_angstrom": 2.561, "formation_energy_ev_per_atom": 0.007, "bulk_modulus_gpa": 21.387, "shear_modulus_gpa": 13.733, "failures": [], "structure_from_the_learned_potential": {"cubic_cell_side_angstrom": 14.068, "positions_angstrom": {"Ge": [[9.287, 11.583, 2.125], [13.559, 12.012, 3.816], [10.658, 6.542, 9.789], [7.167, 4.842, 12.098], [4.573, 3.615, 7.602], [11.782, 0.165, 1.552], [0.147, 1.679, 4.289], [2.898, 6.334, 9.623], [14.001, 13.427, 9.76], [4.859, 9.633, 11.39], [4.559, 6.059, 7.895], [10.783, 4.605, 13.099], [4.771, 11.026, 6.252], [0.892, 9.477, 5.872], [3.223, 1.394, 10.071], [6.145, 8.714, 13.35], [11.478, 11.766, 10.917], [0.292, 10.13, 12.245], [3.998, 11.949, 11.797], [12.151, 0.015, 4.018], [10.918, 4.995, 5.861], [3.89, 7.348, 5.899], [0.947, 12.809, 0.557], [3.346, 13.305, 13.836], [10.399, 6.657, 2.364], [10.111, 8.853, 7.398], [2.36, 1.654, 5.686], [5.639, 5.073, 0.843], [11.017, 8.21, 13.108], [5.626, 9.826, 1.439], [8.683, 7.802, 10.463], [2.767, 8.351, 10.999], [9.663, 13.326, 3.845], [10.183, 4.145, 9.347], [10.489, 0.014, 11.148], [10.65, 13.336, 7.681], [11.303, 1.25, 6.377], [13.741, 5.321, 3.99], [8.546, 7.997, 12.894], [2.804, 11.022, 2.946], [9.009, 2.384, 6.243], [7.052, 11.818, 1.04]], "S": [[3.456, 10.407, 0.883], [11.849, 6.669, 4.35], [9.607, 3.434, 11.404], [4.696, 11.469, 3.967], [0.035, 4.468, 10.816], [8.741, 5.855, 13.692], [11.864, 7.661, 8.288], [1.626, 13.002, 2.873], [13.639, 12.469, 11.841], [5.376, 6.573, 13.173], [1.619, 9.28, 3.639], [3.621, 4.718, 11.005], [1.242, 9.782, 10.141], [6.486, 3.365, 13.767], [12.096, 9.556, 11.581], [13.748, 0.739, 0.491], [5.954, 13.032, 11.398], [0.705, 11.833, 5.846], [11.79, 6.431, 11.787], [3.115, 9.341, 6.852], [13.103, 3.524, 5.235], [3.576, 4.47, 1.373], [9.431, 3.871, 4.542], [9.246, 0.001, 9.294], [8.413, 3.798, 8.03], [12.011, 7.753, 0.995]], "Sb": [[4.726, 2.975, 5.008], [9.46, 9.2, 3.338], [8.188, 1.297, 2.815], [11.164, 10.316, 5.39], [10.041, 1.983, 0.734], [2.594, 12.944, 9.565], [7.228, 9.381, 5.121], [12.516, 11.588, 8.447], [8.508, 0.641, 12.771], [7.833, 11.892, 12.576], [6.759, 0.961, 5.497], [11.161, 11.979, 0.257], [12.779, 1.458, 10.978], [6.117, 10.097, 9.04], [8.379, 7.069, 6.362], [9.036, 10.252, 9.513], [5.732, 2.188, 9.593], [0.614, 5.422, 8.635], [2.232, 5.503, 4.839], [2.044, 2.917, 8.095], [5.132, 7.974, 3.451], [13.5, 10.662, 1.251], [1.745, 4.693, 12.608], [2.68, 6.632, 2.238], [3.05, 13.215, 6.723], [6.73, 7.322, 8.704], [8.938, 12.055, 6.065], [1.166, 2.376, 1.859]], "Te": [[12.225, 2.739, 8.507], [5.835, 13.945, 7.955], [2.506, 1.499, 12.536], [5.988, 0.051, 1.557], [6.893, 5.867, 2.972], [13.563, 4.586, 1.438], [1.556, 7.508, 13.148]]}}, "structure_relaxed_by_dft": {"cubic_cell_side_angstrom": 14.129, "positions_angstrom": {"Ge": [[9.239, 11.595, 2.102], [13.505, 12.192, 3.714], [10.585, 6.681, 9.938], [7.28, 4.901, 12.092], [4.761, 3.749, 7.877], [11.789, 0.113, 1.357], [0.311, 1.421, 4.608], [2.942, 6.293, 9.909], [14.09, 13.986, 9.71], [4.858, 9.598, 11.472], [4.561, 6.192, 8.12], [10.919, 5.09, 13.371], [4.635, 10.994, 6.268], [0.638, 9.572, 5.894], [3.279, 1.225, 10.148], [6.193, 8.672, 13.383], [11.685, 12.071, 10.81], [14.107, 10.127, 12.048], [4.091, 11.945, 11.658], [12.074, 0.164, 3.811], [11.701, 4.674, 5.743], [4.207, 7.776, 6.168], [0.867, 12.407, 0.409], [3.313, 13.093, 13.783], [10.511, 6.389, 2.735], [9.977, 8.884, 7.392], [2.678, 1.932, 5.703], [5.526, 5.108, 0.843], [11.26, 8.636, 13.392], [5.611, 9.848, 1.31], [8.692, 8.028, 10.608], [2.689, 8.306, 11.257], [9.691, 13.385, 3.723], [9.936, 4.303, 9.509], [10.352, 0.053, 11.138], [10.686, 13.649, 7.513], [11.601, 1.58, 6.455], [0.017, 5.206, 3.333], [8.663, 8.22, 13.052], [2.678, 10.822, 2.927], [9.268, 2.604, 6.244], [6.983, 11.894, 1.076]], "S": [[3.372, 10.193, 0.883], [12.442, 6.515, 4.238], [9.232, 3.511, 11.462], [4.505, 11.407, 3.952], [0.033, 4.435, 11.106], [8.693, 6.03, 13.743], [11.697, 7.641, 8.242], [1.53, 12.806, 2.708], [13.788, 12.613, 11.697], [5.058, 6.716, 13.434], [1.384, 9.188, 3.653], [3.658, 4.641, 11.252], [1.176, 9.582, 10.155], [6.447, 3.445, 13.805], [11.83, 9.834, 11.224], [13.904, 0.422, 0.409], [6.113, 12.923, 11.321], [0.502, 11.916, 5.676], [11.855, 6.752, 11.832], [2.837, 9.625, 6.975], [13.893, 3.666, 5.044], [3.559, 4.314, 1.664], [9.924, 3.898, 4.425], [9.257, 0.147, 9.185], [8.399, 3.984, 7.905], [11.86, 6.66, 0.896]], "Sb": [[4.941, 3.479, 5.227], [9.597, 9.19, 3.244], [8.257, 1.323, 2.698], [11.084, 10.372, 5.443], [10.095, 1.996, 0.526], [2.576, 12.874, 9.427], [7.263, 9.425, 4.959], [12.641, 12.057, 8.349], [8.352, 0.655, 12.784], [7.934, 11.931, 12.725], [6.998, 1.335, 5.453], [11.102, 11.918, 0.21], [12.507, 1.605, 11.286], [6.052, 10.024, 9.017], [8.256, 7.122, 6.334], [8.928, 10.384, 9.447], [5.795, 2.141, 9.783], [0.676, 5.296, 8.905], [2.511, 5.772, 5.588], [2.226, 2.91, 8.241], [5.301, 8.113, 3.361], [13.195, 10.483, 1.532], [1.78, 4.625, 12.866], [2.484, 6.363, 2.763], [3.608, 13.58, 6.78], [6.825, 7.292, 8.843], [8.931, 12.284, 6.01], [1.232, 1.842, 1.956]], "Te": [[12.074, 2.927, 8.821], [6.177, 0.004, 7.937], [2.674, 1.351, 12.67], [5.95, 0.09, 1.578], [6.973, 5.92, 2.835], [13.484, 3.808, 1.208], [1.348, 7.463, 13.343]]}}, "run_times": ["melt and quench on a learned NEP in LAMMPS, and an anneal on PET-MAD-S 1.6, 6 runs (97 to 103 atoms): 931 to 1,411 s each on 4 vCPUs (AMD EPYC).", "r²SCAN+rVV10 relaxation in VASP, 6 runs (97 to 103 atoms): 389 to 4,934 s each on 16 vCPUs (AMD EPYC, Intel Xeon).", "r²SCAN response to a field in VASP, with no result, 2 runs: 56 to 131 s each on 16 vCPUs (AMD EPYC, Intel Xeon).", "r²SCAN+rVV10 elastic constants in VASP, 6 runs (97 to 103 atoms): 657 to 2,265 s each on 16 vCPUs (AMD EPYC, Intel Xeon).", "HSE06 levels in VASP, 4 runs (97 to 103 atoms): 122 to 243 s each on 16 vCPUs (AMD EPYC, Intel Xeon).", "r²SCAN optical spectrum in VASP, 4 runs (97 to 103 atoms): 411 to 776 s each on 16 vCPUs (AMD EPYC, Intel Xeon).", "r²SCAN response to a field in VASP, 2 runs (103 atoms): 3,349 to 8,964 s each on 16 vCPUs (AMD EPYC).", "r²SCAN+rVV10 force constants in VASP, 2 runs (103 atoms): 577 to 791 s each on 16 vCPUs (AMD EPYC)."]}